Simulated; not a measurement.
{"formula": "HgMn3Cl8", "space_group": "R-3m", "property": "relaxed structure and formation energy", "method": {"name": "r²SCAN+U+rVV10 (U = 1.7 eV on Mn)", "program": "dft", "known_error": "On oxides and halides with a U in our tests, it missed measured formation enthalpies by 0.03 eV per atom and volumes by 2% on average. Its competing phases and elements may have used any of our builds. Put on one zero, their energies agreed within 0.13 meV per atom in nine of ten, but about one magnetic run in fifty ended in another state."}, "notes": ["A learned potential took the relaxation's first steps, and DFT finished it. No distortion of lower symmetry was looked for, except any that an order of spins or orbitals brings, so the crystal may be unstable against one.", "The values with spin–orbit coupling rest on a further run, with no atom moved and the spins started along c. All the others leave it out.", "The hull is built from a list of measured and predicted phases of these elements, in the same method. Most of those were relaxed by a learned potential and then loosely by DFT, which in a few left the potential's cell as it was.", "The energies of the metals with a U, and of O₂, F₂ and Cl₂, each have a shift that is fitted to measured formation enthalpies.", "A label such as Cl1 counts that element's sites, in the structure's order.", "The formation energy is relative to solid Hg, Mn's fitted energy and Cl₂'s fitted energy.", "Our list of phases has no other structure of this formula, so none was compared.", "Its gap is called direct or indirect in the zone of the magnetic cell, which is twice as large as the crystal's primitive cell and folds its bands.", "In our tests on five chlorides and bromides, the gap in r²SCAN with a U was up to 1.5 eV too narrow.", "r²SCAN+U+rVV10 can choose the wrong magnetic order, or give one to a crystal that really has none."], "caution": "Some of these results are doubtful; see the notes after them.", "structure": {"cell": {"a": 7.497, "c": 17.432}, "sites": [["Hg", "3a", 0, 0, 0], ["Mn", "9e", 0.5, 0, 0], ["Cl", "6c", 0, 0, 0.2538], ["Cl", "18h", 0.1595, 0.8405, 0.5855]], "relaxed_in": "r²SCAN+U+rVV10 (U = 1.7 eV on Mn)", "before_relaxation": {"source": "a calculated one from the Alexandria database", "space_group": "C2/m", "cell": {"a": 13.123, "b": 7.562, "c": 7.645, "beta": 122.36}, "sites": [["Hg", "2a", 0, 0, 0], ["Mn", "2b", 0, 0.5, 0], ["Mn", "4e", 0.25, 0.25, 0], ["Cl", "4i", 0.2439, 0, 0.2187], ["Cl", "4i", 0.2668, 0, 0.7872], ["Cl", "8j", 0.0194, 0.2633, 0.7814]]}}, "values": {"formation_energy_eV_per_atom": -1.404, "energy_above_hull_meV_per_atom": 15, "band_gap_eV": 2.41, "gap_is_direct": true, "least_direct_gap_eV": 2.41, "density_g_per_cm3": 3.81, "volume_Å3_per_atom": 23.57, "magnetic_order": "antiferromagnetic", "kind_of_order_is_decided_in_this_method": false, "net_moment_μB_per_formula_unit": 0.0, "formation_energy_with_spin_orbit_eV_per_atom": -1.401, "band_gap_with_spin_orbit_eV": 2.4, "dimensions_of_bonding": 2, "is_polar": false, "nearest_neighbours_Å": {"Mn–Cl": 2.55, "Hg–Cl": 2.66}, "neighbours": {"Hg": "6 Cl at 2.66 Å [HgCl₆ octahedron, angles 86 to 94°]", "Mn": "6 Cl (4 at 2.55 and 2 at 2.57 Å) [MnCl₆ octahedron, angles 86 to 94°]", "Cl1": "3 Mn at 2.57 Å", "Cl2": "2 Mn at 2.55 Å and 1 Hg at 2.66 Å"}, "shortest_distances_of_other_pairs_Å": {"Hg–Mn": 3.75, "Mn–Mn": 3.75}, "lowest_mixture_of_other_formulas": [{"formula": "MnCl2", "space_group": "R-3m", "share_of_atoms": 0.75, "formation_energy_eV_per_atom": -1.635, "structure_is_from": "the Materials Project"}, {"formula": "HgCl2", "space_group": "Pnma", "share_of_atoms": 0.25, "formation_energy_eV_per_atom": -0.77, "structure_is_from": "the Materials Project"}], "energy_above_that_mixture_meV_per_atom": 15}, "notes_on_the_results": {"notes": ["The crystal's relaxation began in space group C2/m with 12 atoms in the primitive cell, and ended within 0.03 Å of the higher symmetry of space group R-3m.", "Through its 6 Cl, Hg shares edges with 6 Mn. Through its 6 Cl, Mn shares edges with 2 Hg and 4 Mn.", "The strongest bonds, judged by their lengths, form layers, and the shortest contact between those is Cl–Cl at 3.63 Å.", "The magnetic order is undecided, since the lowest states are too close to rank with confidence.", "The gap depends on the order: in r²SCAN+U+rVV10 and on the same k-points, another state, with a net moment of 15.0 μB per formula unit, has a gap that is 0.09 eV narrower.", "Occupations of the d shells' natural orbitals, out of 1 for each spin, with U = 1.7 eV on Mn: Mn, majority 1.00 × 5 and minority 0.10, 0.09, 0.02 × 3."]}, "run_times": {"relaxation_and_ground_state": ["The learned potential PET-OMat, first guess at the structure, which DFT may not use (12 atoms): 9 s on 4 vCPUs (AMD EPYC).", "r²SCAN+U+rVV10 single point, 5 runs (spin-polarised): from 9 s (12 atoms, 3×3×3 k-mesh, light settings) to 16 s (24 atoms, 16 k-points, light settings) on 4 vCPUs (Intel Xeon), summing to 59 s.", "r²SCAN+U+rVV10 single point, 10 runs (spin-polarised, light settings): from 6 s (24 atoms, 16 k-points) to 19 s (24 atoms, 32 k-points) on 16 vCPUs, summing to 99 s.", "r²SCAN+U+rVV10 relaxation, 7 runs (spin-polarised): from 7 s (12 atoms, 5×5×5 k-mesh, 2 steps) to 37 s (12 atoms, 3×3×3 k-mesh, 8 steps) on 16 vCPUs, summing to 1.9 min.", "r²SCAN+U+rVV10 single point with band energies, 3 runs (24 atoms, spin-polarised): from 15 s (16 k-points, bands at 7 k-points) to 21 s (98 k-points, bands at 26 k-points) on 16 vCPUs, summing to 53 s.", "r²SCAN+U+rVV10+SOC single point with band energies (24 atoms, 16 k-points, bands at 7 k-points): 16 s on 16 vCPUs (AMD EPYC).", "Together these used 81 vCPU-minutes."]}}